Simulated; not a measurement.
{"formula": "C16H8F6O6S2", "space_group": "P-1", "property": "relaxed structure and formation energy", "method": {"name": "r²SCAN+rVV10", "program": "dft", "known_error": "On molecular and organic crystals with hydrogen in our tests, none with a Hubbard U, it put 14 formation energies 0.1 eV per atom below their measured enthalpies, and made volumes 5% too small, on average. Its competing phases and elements may have used any of our builds. Put on one zero, their energies agreed within 0.13 meV per atom in nine of ten, but about one magnetic run in fifty ended in another state."}, "notes": ["The hull is built from a list of measured and predicted phases of these elements, in the same method. Most of those were relaxed by a learned potential and then loosely by DFT, which in a few left the potential's cell as it was.", "The formation energy leaves out zero-point energy, which matters with so much hydrogen.", "The cohesive energy is relative to free atoms, and not to free molecules.", "An organic compound can lie far above the hull and still keep, since its bonds change only over high barriers.", "The groups are judged by their atoms' distances, and leave out bonds to metals.", "A label such as C1 counts that element's sites, in the structure's order.", "The formation energy is relative to graphite, H₂ molecules, O₂ molecules, orthorhombic S₈ and F₂ molecules.", "Our list of phases has no other structure of this formula, so none was compared."], "caution": "Some of these results are doubtful; see the notes after them.", "structure": {"cell": {"a": 5.689, "b": 8.522, "c": 9.671, "alpha": 68.67, "beta": 73.46, "gamma": 76.16}, "sites": [["C", "2i", 0.0215, 0.2138, 0.1802], ["C", "2i", 0.0544, 0.229, 0.0254], ["C", "2i", 0.1589, 0.2924, 0.2227], ["C", "2i", 0.2247, 0.3238, 0.9195], ["C", "2i", 0.2986, 0.7816, 0.3633], ["C", "2i", 0.3332, 0.3948, 0.1127], ["C", "2i", 0.3686, 0.4135, 0.9544], ["C", "2i", 0.4672, 0.4812, 0.1545], ["H", "2i", 0.0563, 0.8327, 0.0076], ["H", "2i", 0.1154, 0.8611, 0.7364], ["H", "2i", 0.1362, 0.2799, 0.341], ["H", "2i", 0.4424, 0.4633, 0.2742], ["O", "2i", 0.2518, 0.347, 0.763], ["O", "2i", 0.2861, 0.2396, 0.5589], ["O", "2i", 0.3501, 0.0327, 0.8109], ["S", "2i", 0.369, 0.1942, 0.6961], ["F", "2i", 0.1792, 0.8914, 0.4377], ["F", "2i", 0.2088, 0.8149, 0.2411], ["F", "2i", 0.2705, 0.6244, 0.4546]], "relaxed_in": "r²SCAN+rVV10", "before_relaxation": {"source": "a measured one from the Crystallography Open Database", "space_group": "P-1", "cell": {"a": 5.801, "b": 8.592, "c": 9.705, "alpha": 69.95, "beta": 73.31, "gamma": 76.99}, "sites": [["C", "2i", 0.0237, 0.2194, 0.1768], ["C", "2i", 0.056, 0.2338, 0.022], ["C", "2i", 0.1602, 0.2966, 0.22], ["C", "2i", 0.2259, 0.3259, 0.9179], ["C", "2i", 0.3132, 0.7855, 0.3639], ["C", "2i", 0.3341, 0.3973, 0.1107], ["C", "2i", 0.369, 0.4147, 0.9539], ["C", "2i", 0.4672, 0.4823, 0.1538], ["H", "2i", 0.0544, 0.8262, 0.0108], ["H", "2i", 0.1088, 0.855, 0.7409], ["H", "2i", 0.1446, 0.2845, 0.3371], ["H", "2i", 0.4403, 0.4662, 0.2727], ["O", "2i", 0.2556, 0.3474, 0.762], ["O", "2i", 0.2812, 0.2436, 0.5584], ["O", "2i", 0.3338, 0.0408, 0.8048], ["S", "2i", 0.3606, 0.1977, 0.6938], ["F", "2i", 0.201, 0.8967, 0.4362], ["F", "2i", 0.2266, 0.8163, 0.2437], ["F", "2i", 0.277, 0.634, 0.4545]]}}, "values": {"formation_energy_eV_per_atom": -0.592, "energy_above_hull_meV_per_atom": 304, "cohesive_energy_eV_per_atom": 5.08, "band_gap_eV": 1.96, "gap_is_direct": true, "least_direct_gap_eV": 1.96, "density_g_per_cm3": 1.9, "volume_Å3_per_atom": 10.89, "magnetic_order": "none", "covalent_groups_of_non_metals_per_formula_unit": {"C16H8F6O6S2": 1}, "dimensions_of_bonding": 0, "is_polar": false, "nearest_neighbours_Å": {"C–H": 1.08, "C–F": 1.33, "C–C": 1.36, "C–O": 1.42, "O–S": 1.42}, "neighbours": {"C1, C2, C3 and C8": "1 H at 1.08 Å and 2 C at 1.36 to 1.42 Å (C–C–C 119 to 121°)", "C4": "2 C at 1.36 and 1.42 Å and 1 O at 1.42 Å", "C5": "3 F at 1.33 Å and 1 S at 1.85 Å", "C6 and C7": "3 C at 1.39 to 1.44 Å", "H1, H2, H3 and H4": "1 C at 1.08 Å", "O1": "1 C at 1.42 Å and 1 S at 1.58 Å (C–O–S 121°)", "O2 and O3": "1 S at 1.42 Å", "S": "3 O (2 at 1.42 and 1 at 1.58 Å) and 1 C at 1.85 Å", "F1, F2 and F3": "1 C at 1.33 Å"}, "lowest_mixture_of_other_formulas": [{"formula": "C", "share_of_atoms": 0.355}, {"formula": "(H3O)(HF)3F", "space_group": "P-1", "share_of_atoms": 0.289, "formation_energy_eV_per_atom": -1.541, "structure_is_from": "the Materials Project"}, {"formula": "CO2", "space_group": "Pa-3", "share_of_atoms": 0.197, "formation_energy_eV_per_atom": -1.384, "structure_is_from": "the Materials Project"}, {"formula": "HF", "space_group": "Cmc2_1", "share_of_atoms": 0.105, "formation_energy_eV_per_atom": -1.678, "structure_is_from": "our own calculations"}, {"formula": "S", "share_of_atoms": 0.053}], "energy_above_that_mixture_meV_per_atom": 304}, "measured": ["Measured at 100 K: a = 5.801 Å, b = 8.592 Å, c = 9.705 Å, α = 69.95°, β = 73.31° and γ = 76.99° (Mitzel et al., Dalton Transactions, 2022; COD 7710915). The relaxed volume is 4.0% smaller. In the measured cell, the relaxed fractional coordinates put every atom within 0.14 Å of its measured place.", "Measured: volume 11.34 Å³/atom (100 K, diffraction)."], "notes_on_the_results": {"notes": ["DFT reaches this structure both by itself and after a learned potential has taken the relaxation's first steps. No distortion of lower symmetry was looked for, except any that an order of spins or orbitals brings, so the crystal may be unstable against one.", "The strongest bonds, judged by their lengths, form separate C₁₆H₈O₆S₂F₆ groups, and the shortest contact between those is H–O at 2.38 Å. Between atoms other than H it is F–F at 2.73 Å.", "No moments survive from a start with parallel spins.", "The band gap is direct, at the zone-boundary point k = (0.5, 0, 0.5). The valence bands are as high at the zone-boundary point k = (0.5, 0.5, 0.5), to within 0.01 eV. Here k is in the reciprocal axes of the conventional cell.", "In our tests on crystals of molecules, so narrow a gap in r²SCAN+rVV10 was typically 25 to 40% narrower than HSE06's, which may itself be too narrow."]}, "run_times": {"relaxation_and_ground_state": ["The learned potential PET-MAD, first guess at the structure, which DFT may not use (38 atoms): 18 s on 4 vCPUs (Intel Xeon).", "r²SCAN+rVV10 single point, 2 runs (38 atoms, 24 k-points, spin-polarised): 9 to 10 s each on 16 vCPUs (AMD EPYC).", "r²SCAN+rVV10 relaxation, 5 runs (38 atoms): from 9 s (24 k-points, 2 steps) to 23 s (24 k-points, 14 steps) on 16 vCPUs (AMD EPYC), summing to 84 s.", "r²SCAN+rVV10 single point with band energies, 2 runs (38 atoms, 24 k-points): 15 s (bands at 69 k-points) and 21 s (bands at 115 k-points) on 16 vCPUs (AMD EPYC).", "Together these used 38 vCPU-minutes."]}}